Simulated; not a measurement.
{"formula": "LiMoS2", "space_group": "P-1", "property": "orbital make-up of the electronic states", "method": {"name": "r²SCAN, with Löwdin's projections of the states", "program": "our DFT code", "known_error": "In our tests on 61 crystals, our DFT code and VASP agreed within 0.05 eV on a centre and 1 point on a share nine times in ten, but another choice of orbitals often changes a share by 10 to 60% of itself, and typically moves a centre by 0.1 eV, or by 0.3 for an early metal's d and 0.7 for a metal's p."}, "notes": ["Our DFT code projects the states on free atoms' orbitals, made orthogonal by Löwdin's method, and our own script averages over energy, so counts and shares are approximate.", "A shell's centre is the mean energy of the middle 80% of its filled states, over all its element's atoms, and its marks are the means around their 10% and 90% points. Its count includes its share of the bonds, so a formally empty shell has one too.", "Energies are from the valence-band top, and states are counted down to −17 eV. A shell may have gaps between its marks, so its centre is a mean and needn't be a level. Weight in a distant band can pull a mark far out, and the centre too.", "The shares of the highest filled and the lowest empty state are means over any states that are degenerate with them. Those within 0.3 eV can differ, since a flatter band nearby can outweigh that state.", "The rest of the states lies in shells that aren't named, such as most elements' outer s, or in no orbital, as between the atoms. Most metals' empty p shells aren't projected on, so their neighbours' counts and shares take in part of that weight.", "The remaining notes are on the crystal's structure and ground state.", "The gap in r²SCAN is typically 20 to 30% too narrow, by our tests."], "structure": {"cell": {"a": 6.261, "b": 6.646, "c": 6.774, "alpha": 61.05, "beta": 89.86, "gamma": 89.76}, "sites": [["Li", "2i", 0.0093, 0.4816, 0.2904], ["Li", "2i", 0.0209, 0.9903, 0.2596], ["Mo", "2i", 0.4965, 0.942, 0.808], ["Mo", "2i", 0.4999, 0.508, 0.7911], ["S", "2i", 0.2272, 0.6558, 0.931], ["S", "2i", 0.2545, 0.1817, 0.8958], ["S", "2i", 0.2804, 0.1535, 0.4294], ["S", "2i", 0.3, 0.678, 0.4091]], "relaxed_in": "r²SCAN", "starting_structure": "a calculated one from the Materials Project"}, "values": {"filled_shells": {"Mo 4d": {"electrons_per_atom": 5.2, "centre_eV": -2.97, "lower_mark_eV": null, "upper_mark_eV": -0.3}, "S 3p": {"electrons_per_atom": 4.6, "centre_eV": -4.05, "lower_mark_eV": -6.1, "upper_mark_eV": -1.8}}, "shares_within_0.3_eV_of_the_valence_band_top_percent": {"Mo 4d": 80, "S 3p": 16, "the rest": 4}, "shares_within_0.3_eV_of_the_conduction_band_bottom_percent": {"Mo 4d": 69, "S 3p": 20, "the rest": 11}, "shares_of_the_highest_filled_state_percent": {"Mo 4d": 81, "S 3p": 13, "the rest": 6}, "shares_of_the_lowest_empty_state_percent": {"Mo 4d": 65, "S 3p": 21, "the rest": 14}}, "ground_state": {"method": "r²SCAN", "program": "our DFT code", "energy_above_hull_meV_per_atom": 12, "magnetic_order": "none"}, "notes_on_the_results": {"notes": ["Part of Mo 4d lies far down, among the s bands, which pull its lower mark down to −7.9 eV, so that isn't given as a value."]}, "run_times": {"this_property": ["Our DFT code, r²SCAN single point with density of states (16 atoms, 100 k-points, 900-point k-mesh for the density of states): 48 s on 16 vCPUs (AMD EPYC)."]}}